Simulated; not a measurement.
{"formula": "ScMn6Si6", "space_group": "P6/mmm", "property": "plasma frequency and Fermi velocity", "method": {"name": "r²SCAN", "program": "The DFT code and BoltzTraP2 26.3.1", "known_error": "In our tests on 28 metals, its plasma frequencies missed the measured ones by 13% in the median and were mostly too high, most of all in the magnets Fe and FeSn, at 1.7 and 2.6 times the measured."}, "notes": ["BoltzTraP2 interpolated the bands from 160 irreducible k-points. The sums over the Fermi surface are at 300 K, without spin–orbit coupling. The plasma frequency is Drude's, unscreened. All electrons are taken to have one mean free path λ, which isn't calculated. Correlations that make electrons heavier are left out.", "These are the figures of the magnetic order that is given, and can change much with that order.", "The remaining notes are on the crystal's structure and ground state.", "r²SCAN can give a metal moments that are too large, or that the real one lacks, and can choose the wrong order."], "values": {"plasma_frequency_eV": 2.0, "rms_fermi_velocity_1e5_m_per_s": 3.09, "resistivity_times_mean_free_path_1e-16_ohm_m2": 39.5, "lowest_plasma_frequency_eV": 1.32, "highest_plasma_frequency_eV": 2.27, "resistivity_times_mean_free_path_along_best_axis_1e-16_ohm_m2": 31.3, "resistivity_times_mean_free_path_along_worst_axis_1e-16_ohm_m2": 82.9}, "structure": {"cell": {"a": 4.992, "c": 7.818}, "sites": [["Sc", "1a", 0, 0, 0], ["Mn", "6i", 0.5, 0, 0.2502], ["Si", "2c", "1/3", "2/3", 0], ["Si", "2d", "1/3", "2/3", 0.5], ["Si", "2e", 0, 0, 0.3452]], "relaxed_in": "r²SCAN", "starting_structure": "a calculated one, made by putting other elements into a structure from the Materials Project or the Crystallography Open Database and relaxing it with the learned potential PET-OMat"}, "ground_state": {"method": "r²SCAN", "program": "dft", "energy_above_hull_meV_per_atom": 2, "magnetic_order": "antiferromagnetic"}, "notes_on_the_results": {"notes": ["The plasma frequency is 2.27 eV in the ab plane and 1.32 along c, with a root mean square of 2.00. On their own k-mesh, these sums have 0.21 states per eV and atom at the Fermi level.", "The resistivity times λ is 31.3 × 10⁻¹⁶ Ω m² in the ab plane and 82.9 along c, with a harmonic mean of 39.5."]}, "run_times": {"this_property": ["r²SCAN single point with band energies, 5 runs (26 atoms, 400 k-points, spin-polarised): from 36 s (bands at 28 k-points) to 2.0 min (bands at 320 k-points) on 16 vCPUs (AMD EPYC), summing to 6.4 min.", "BoltzTraP2, band interpolation and Boltzmann transport, 3 runs (26 atoms, 22 bands): from 4 s (28 irreducible k-points) to 5 s (160 irreducible k-points) on 4 vCPUs (AMD EPYC), summing to 13 s.", "Together these used 1.7 vCPU-hours."]}}